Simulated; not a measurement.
{"formula": "CoMn3O8", "space_group": "P6_3mc", "property": "effective masses", "method": {"name": "r²SCAN+U without spin–orbit coupling or phonons, as the bare bands' conductivity masses, averaged over each edge's carriers at 300 K", "program": "The DFT code and BoltzTraP2 26.3.1"}, "notes": ["A carrier's mass is the harmonic mean over directions.", "The distance to the next band is the least at one k-point, among the states within 0.1 eV of the edge.", "A density-of-states mass is that of one band with both spins which would hold as many carriers.", "The moments are held in their order, which a real crystal may have lost at 300 K. Another order, even of nearly the same energy, can halve or double a heavy mass.", "These masses can depend strongly on the U, and with the same U two codes differed by a quarter in one of our tests. Real carriers in such a crystal may hop as small polarons, which are left out.", "Coordinates of k are in the reciprocal axes of the conventional cell.", "The remaining notes are on the crystal's structure and ground state.", "In our tests on oxides, the gap in r²SCAN with a U missed measured ones by 0.5 eV on average, and was about as often too wide as too narrow.", "r²SCAN+U can choose the wrong magnetic order, or give one to a crystal that really has none."], "caution": "Some of these results are doubtful; see the notes after them.", "values": {"electron_mass_mₑ": 6.0, "electron_masses_by_direction_mₑ": {"in the ab plane": 9.5, "along c": 3.5}, "electron_density_of_states_mass_mₑ": 6.7, "effective_density_of_conduction_states_at_300_K_per_cm3": 4.3e+20, "conduction_bottom_at": "near k = (0.17, 0, 0)", "distance_to_the_next_conduction_band_of_its_spin_eV": 0.03, "distance_to_the_conduction_bottom_of_the_other_spin_eV": 0.45, "hole_mass_mₑ": 6.5, "hole_masses_by_direction_mₑ": {"in the ab plane": 5.7, "along c": 9.6}, "hole_density_of_states_mass_mₑ": 8.0, "effective_density_of_valence_states_at_300_K_per_cm3": 5.7e+20, "valence_top_at": "near k = (0.33, 0.33, 0.3)", "distance_to_the_next_valence_band_of_its_spin_eV": 0.0, "distance_to_the_valence_top_of_the_other_spin_eV": 0.59}, "structure": {"cell": {"a": 5.66, "c": 8.519}, "sites": [["Co", "2b", "1/3", "2/3", 0], ["Mn", "6c", 0.1676, 0.8324, 0.2766], ["O", "2a", 0, 0, 0.1683], ["O", "2b", "1/3", "2/3", 0.3886], ["O", "6c", 0.169, 0.831, 0.8862], ["O", "6c", 0.4781, 0.5219, 0.1435]], "relaxed_in": "r²SCAN+U (U = 2.3 eV on Co and 1.7 eV on Mn)", "starting_structure": "a calculated one from the Materials Project"}, "ground_state": {"method": "r²SCAN+U", "program": "dft", "energy_above_hull_meV_per_atom": 92, "magnetic_order": "ferrimagnetic"}, "notes_on_the_results": {"notes": ["HSE06 puts the conduction bottom at Γ, so the electrons' masses may differ from these.", "The gap of these bands, 1.02 eV, is well under HSE06's, 2.32, but HSE06 can overstate the gaps of such compounds, so either may be the nearer.", "The remaining notes are on the crystal's structure and ground state.", "The gap depends on the magnetic order: on the k-points of the final runs in r²SCAN+U, an order with opposed spins at +2.1 meV per Co or Mn atom has a gap about 0.4 eV wider than the given order's."], "on_the_method": {"known_error": "We have no test on magnets or on bands as narrow as its electrons' and holes', whose masses depend strongly on the functional and the U, and whose real carriers often hop as small polarons."}}, "run_times": {"this_property": ["r²SCAN+U single point with band energies, 6 runs (24 atoms, 245 k-points, spin-polarised): from 19 s (bands at 2 k-points) to 2.1 min (bands at 320 k-points) on 16 vCPUs, summing to 7.2 min.", "BoltzTraP2, band interpolation and Boltzmann transport (24 atoms, 9 bands, 346 irreducible k-points): 7 s on 4 vCPUs (AMD EPYC).", "Together these used 1.9 vCPU-hours."]}}